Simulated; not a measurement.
{"formula": "Sc3Ir2Sn3", "space_group": "P-62m", "property": "plasma frequency and Fermi velocity", "method": {"name": "r²SCAN", "program": "The DFT code and BoltzTraP2 26.3.1", "known_error": "In our tests on 28 metals, its plasma frequencies missed the measured ones by 13% in the median and were mostly too high, most of all in the magnets Fe and FeSn, at 1.7 and 2.6 times the measured."}, "notes": ["BoltzTraP2 interpolated the bands from 300 irreducible k-points. The sums over the Fermi surface are at 300 K, without spin–orbit coupling. The plasma frequency is Drude's, unscreened. All electrons are taken to have one mean free path λ, which isn't calculated. Correlations that make electrons heavier are left out."], "structure": {"cell": {"a": 7.489, "c": 3.259}, "sites": [["Sc", "3f", 0.4069, 0, 0], ["Ir", "2d", "1/3", "2/3", 0.5], ["Sn", "3g", 0.75, 0, 0.5]], "relaxed_in": "r²SCAN", "starting_structure": "a calculated one from the Alexandria database"}, "values": {"plasma_frequency_eV": 4.03, "rms_fermi_velocity_1e5_m_per_s": 5.84, "resistivity_times_mean_free_path_1e-16_ohm_m2": 19.7, "lowest_plasma_frequency_eV": 3.31, "highest_plasma_frequency_eV": 5.18, "resistivity_times_mean_free_path_along_best_axis_1e-16_ohm_m2": 13.8, "resistivity_times_mean_free_path_along_worst_axis_1e-16_ohm_m2": 25.2}, "ground_state": {"method": "r²SCAN", "program": "dft", "energy_above_hull_meV_per_atom": 17, "magnetic_order": "none"}, "notes_on_the_results": {"notes": ["The plasma frequency is 3.31 eV in the ab plane and 5.18 along c, with a root mean square of 4.03. On their own k-mesh, these sums have 0.36 states per eV and atom at the Fermi level.", "The resistivity times λ is 25.2 × 10⁻¹⁶ Ω m² in the ab plane and 13.8 along c, with a harmonic mean of 19.7."]}, "run_times": {"this_property": ["r²SCAN single point with band energies, 2 runs (8 atoms, 324 k-points): 26 s (bands at 64 k-points) and 30 s (bands at 132 k-points) on 4 vCPUs (AMD EPYC).", "r²SCAN single point with band energies, 3 runs (8 atoms, 324 k-points): from 14 s (bands at 300 k-points) to 21 s (bands at 320 k-points) on 16 vCPUs (AMD EPYC), summing to 52 s.", "BoltzTraP2, band interpolation and Boltzmann transport, 3 runs (8 atoms, 5 bands): from 7 s (64 irreducible k-points) to 10 s (300 irreducible k-points) on 4 vCPUs (AMD EPYC), summing to 25 s.", "Together these used 19 vCPU-minutes."]}}